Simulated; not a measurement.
{"formula": "CdSnAs2", "space_group": "I-42d", "property": "surface energy and work function", "of": {"face": "(0 0 1)", "termination": "half a plane of As, with CdSn at 1.50 Å beneath it as cut"}, "method": {"name": "r²SCAN+rVV10 on a slab", "program": "dft", "known_error": "In our r²SCAN tests, work functions were 0.2 eV too low on average and up to 0.7 (37 faces of 16 crystals), and five elements' mean surface energies within 21% of measurement; compounds' are untested."}, "notes": ["The surface stress is rough: in our test on one face of a metal, it went from 0.8 to 1.9 N/m with the mesh and the thickness.", "The cut leaves half of one plane on each side, and a face that ends in a whole plane can have very different values.", "The cut breaks 5.3 Cd–As (2.64 Å) and 5.3 Sn–As (2.61 Å) bonds per nm², for the two new faces together.", "The slab is bare and stoichiometric. A learned potential (PET-OMat) chose its cut and starting positions, from which r²SCAN+rVV10 relaxed it. A reconstruction may have been missed, and no other thickness was tried.", "The values leave out spin–orbit coupling."], "caution": "Some of these results are doubtful; see the notes after them.", "structure": {"cell": {"a": 6.115, "c": 11.967}, "sites": [["Cd", "4a", 0, 0, 0], ["Sn", "4b", 0, 0, 0.5], ["As", "8d", 0.2541, 0.25, 0.125]], "relaxed_in": "r²SCAN+rVV10", "starting_structure": "a calculated one from the Materials Project", "slab": {"atoms": 48, "thickness_A": 18.0, "surface_cell": {"a": 6.11, "b": 12.23, "gamma": 90.0}}}, "values": {"surface_energy_J_per_m2": 0.74, "work_function_eV": null, "tensile_surface_stress_averaged_over_directions_N_per_m": 1.0, "outer_atoms_move_out_from_slab_middle_A": {"As": 0.09}}, "ground_state": {"method": "r²SCAN+rVV10", "program": "dft", "energy_above_hull_meV_per_atom": 0, "magnetic_order": "none"}, "notes_on_the_results": {"notes": ["The crystal has next to no gap, but the slab has one of 0.86 eV, and its Fermi level is taken at the middle of that. So its levels are unreliable, and aren't given as values.", "Relaxing forms new As–As bonds of 2.48 Å.", "It moves Sn atoms by up to 1.1 Å, so the values are of a face that has rearranged, and may no longer end as it was cut.", "Another cut of this face gives 0.82 J/m², as the mean of its two sides.", "The remaining notes are on the crystal's structure and ground state.", "The ground state's bands, in r²SCAN+rVV10, touch or overlap only slightly, and that functional can close a real gap."]}, "run_times": {"this_property": ["The learned potential PET-OMat, first guess at the structure, which DFT may not use (8 atoms): 9 s on 4 vCPUs (Intel Xeon).", "The learned potential PET-OMat, screening and relaxations of candidate slabs, 3 runs (at most 112 atoms): from 37 s (1 face) to 5.5 min (13 faces) on 16 vCPUs (AMD EPYC), summing to 6.9 min.", "r²SCAN+rVV10 relaxation in a fixed cell, 7 runs (cell with vacuum): from 8.9 min (24 atoms, 25 k-points, 4 steps) to 74 min (48 atoms, 20 k-points, 23 steps) on 16 vCPUs, summing to 3.5 h.", "r²SCAN+rVV10 single point, 13 runs: from 24 s (8 atoms, 960 k-points) to 24 min (48 atoms, 49 k-points, cell with vacuum) on 16 vCPUs, summing to 98 min.", "r²SCAN+rVV10 single point with band energies, 4 runs (cell with vacuum): from 7.4 min (24 atoms, 64 k-points, bands at 20 k-points) to 26 min (48 atoms, 49 k-points, bands at 20 k-points) on 16 vCPUs, summing to 64 min.", "Together these used 102 vCPU-hours.", "These runs were for 7 cuts of its faces together."]}}